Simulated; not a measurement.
{"material": "amorphous ZrO₂ on SiGe₃", "family": "amorphous insulators on silicon, germanium and other cubic channels", "design": {"channel": "SiGe3", "host": "Zr", "guest": null, "share": 0.2, "nitrogen": 0}, "what": "one periodic stack of amorphous ZrO₂ and SiGe₃(001), with two interfaces", "formula": "Zr39Ge64O94Si24", "method": "A stack is periodic, with two abrupt interfaces on SiGe₃(001), and has no native oxide, interlayer, hydrogen or fixed charge. The insulator has just enough extra anions to take the electrons of the faces' cut bonds. The channel is an unstrained, ordered cell of eight atoms, and not a random alloy. The insulator was melted and quenched between the faces by the learned potential PET-MAD, with every mass set to 25 u, under restraints that keep the channel whole, its back bonds free of anions, the anions apart and the film unpolarised. Then r²SCAN relaxed it for up to about eight steps at one k-point, with the channel's inner planes held, and lined up the two sides by the potentials at their atoms. The insulator's edges are medians over 6 cells of the glass alone, which PET-MAD quenched and r²SCAN relaxed. They are from PBE0 with 1/ε∞ of exact exchange, in one snapshot of PET-MAD's zero-point and 300 K vibrations. The channel's edges are HSE06's at r²SCAN's lattice, with the valence edge raised as spin–orbit coupling raises r²SCAN's. The code is our DFT code, but for the channel's lattice and spin–orbit shift and the glass's ε∞, which are VASP's.", "check_against_measurements": {"summary": "This method failed its check, against internal photoemission from one group on 12 channels and photoemission from seven groups on silicon. Between channels, a change in the insulator's conduction edge over the channel's valence edge was 0.68 eV off (root mean square), where 0.5 was allowed and predicting no change gives 0.70. A change of insulator was 0.69 eV off for electrons, against 0.64, and 0.87 for holes, against 0.92. Without silica, both were about twice as far off as predicting no change. Against internal photoemission, the conduction edges of insulators other than silica lay 0.5 eV too low on silicon, on average, and 0.5 eV too high on germanium. Barriers for holes were 0.7 eV too high on average, and Al₂O₃'s and HfO₂'s on silicon 0.9 to 2.3 eV too high. Nine of the alloy channels weren't compared, SiGe among them. The channel's gap, which the barrier for electrons subtracts, is unchecked, as are the density, the permittivity and the bonds.", "properties": {}}, "caveats": ["The potential feels no long-range field, and it sets where the ions near the interface end up, and so the interface's dipole. Melting eight pairs again in r²SCAN moved their mean barriers by up to 0.7 eV, and the standard errors leave that out.", "A stack has a gap if r²SCAN gives it over 0.3 eV at its one k-point. The others are averaged in, and the mean is unsound if they are the majority.", "By our own rule, a cell is partly crystallised if its cations' strongest Bragg peak is over half a perfect crystal's. Glassy ones have 0.15 to 0.4 of it, and some lie between.", "The hybrid's gaps of these glasses can miss those of real films by about 2 eV either way. Silica's is 9.9 eV against a measured 8.9 (Afanas'ev and Stesmans, 2000)."], "this_stack": {"electron_barrier_ev": 1.296, "hole_barrier_ev": 3.334, "r2scan_gap_at_one_k_point_ev": 1.223}, "mean_of_all_stacks": {"electron_barrier_ev": 1.693, "hole_barrier_ev": 2.937, "percent_with_a_gap": 90.0}, "partly_crystallised": false, "strongest_bragg_peak_of_the_cations": 0.28, "mean_atom_of_the_channel_faces": {"bonds_to_insulator_anions": 2.125, "bonds_to_insulator_cations": 0.0, "bonds_along_the_face": 0.0, "share_with_under_four_bonds": 0.0}, "largest_force_left_ev_angstrom": 0.054, "quench_ps": 13.8, "structure_from_learned_potential": {"lattice_angstrom": [[11.229, 0.0, 0.0], [0.0, 11.229, 0.0], [0.0, 0.0, 30.874]], "sites_fractional": [["Ge", 0.9866, 0.9877, 0.4608], ["Ge", 0.2244, 0.2365, 0.4588], ["Ge", 0.9739, 0.4802, 0.4541], ["Ge", 0.2719, 0.7765, 0.447], ["Ge", 0.4889, 0.9794, 0.4561], ["Ge", 0.7558, 0.2817, 0.4501], ["Ge", 0.5074, 0.5299, 0.4474], ["Ge", 0.752, 0.7594, 0.4551], ["Ge", 0.3721, 0.1262, 0.4133], ["Ge", 0.3664, 0.6287, 0.4018], ["Ge", 0.8685, 0.1225, 0.4126], ["Ge", 0.8706, 0.6255, 0.4092], ["Si", 0.1217, 0.3765, 0.4106], ["Si", 0.1218, 0.8875, 0.4092], ["Si", 0.6221, 0.3876, 0.4049], ["Si", 0.6311, 0.8823, 0.4082], ["Si", 0.2493, 0.004, 0.3651], ["Si", 0.2433, 0.4948, 0.3636], ["Si", 0.7509, 0.0028, 0.3644], ["Si", 0.7498, 0.5042, 0.3626], ["Ge", 0.9994, 0.2474, 0.3662], ["Ge", 0.003, 0.752, 0.3658], ["Ge", 0.4989, 0.2501, 0.3657], ["Ge", 0.5053, 0.7557, 0.3631], ["Ge", 0.1264, 0.1236, 0.3182], ["Ge", 0.3736, 0.3764, 0.3182], ["Ge", 0.1264, 0.6236, 0.3182], ["Ge", 0.3736, 0.8764, 0.3182], ["Ge", 0.6264, 0.1236, 0.3182], ["Ge", 0.8736, 0.3764, 0.3182], ["Ge", 0.6264, 0.6236, 0.3182], ["Ge", 0.8736, 0.8764, 0.3182], ["Ge", 0.0014, 0.9986, 0.2718], ["Ge", 0.2486, 0.2514, 0.2718], ["Ge", 0.0014, 0.4986, 0.2718], ["Ge", 0.2486, 0.7514, 0.2718], ["Ge", 0.5014, 0.9986, 0.2718], ["Ge", 0.7486, 0.2514, 0.2718], ["Ge", 0.5014, 0.4986, 0.2718], ["Ge", 0.7486, 0.7514, 0.2718], ["Ge", 0.3736, 0.1236, 0.2263], ["Ge", 0.3736, 0.6236, 0.2263], ["Ge", 0.8736, 0.1236, 0.2263], ["Ge", 0.8736, 0.6236, 0.2263], ["Si", 0.1264, 0.3764, 0.2263], ["Si", 0.1264, 0.8764, 0.2263], ["Si", 0.6264, 0.3764, 0.2263], ["Si", 0.6264, 0.8764, 0.2263], ["Si", 0.2486, 0.9986, 0.1819], ["Si", 0.2486, 0.4986, 0.1819], ["Si", 0.7486, 0.9986, 0.1819], ["Si", 0.7486, 0.4986, 0.1819], ["Ge", 0.0014, 0.2514, 0.1819], ["Ge", 0.0014, 0.7514, 0.1819], ["Ge", 0.5014, 0.2514, 0.1819], ["Ge", 0.5014, 0.7514, 0.1819], ["Ge", 0.1264, 0.1236, 0.1364], ["Ge", 0.3736, 0.3764, 0.1364], ["Ge", 0.1264, 0.6236, 0.1364], ["Ge", 0.3736, 0.8764, 0.1364], ["Ge", 0.6264, 0.1236, 0.1364], ["Ge", 0.8736, 0.3764, 0.1364], ["Ge", 0.6264, 0.6236, 0.1364], ["Ge", 0.8736, 0.8764, 0.1364], ["Ge", 0.0059, 0.9988, 0.0899], ["Ge", 0.2497, 0.2479, 0.0886], ["Ge", 0.0038, 0.5024, 0.0894], ["Ge", 0.2509, 0.7456, 0.0874], ["Ge", 0.503, 0.9976, 0.0903], ["Ge", 0.7541, 0.2468, 0.0906], ["Ge", 0.503, 0.5032, 0.087], ["Ge", 0.7481, 0.7483, 0.0893], ["Ge", 0.3735, 0.1125, 0.044], ["Ge", 0.3736, 0.6232, 0.0365], ["Ge", 0.8781, 0.1209, 0.0446], ["Ge", 0.8775, 0.6262, 0.0435], ["Si", 0.1326, 0.3835, 0.0443], ["Si", 0.1284, 0.8759, 0.0444], ["Si", 0.6416, 0.3773, 0.0465], ["Si", 0.6308, 0.8804, 0.0449], ["Si", 0.2682, 0.9715, 0.9991], ["Si", 0.2803, 0.4594, 0.995], ["Si", 0.7644, 0.989, 0.0006], ["Si", 0.7836, 0.4744, 0.0017], ["Ge", 0.9911, 0.2712, 0.0026], ["Ge", 0.9739, 0.7845, 0.999], ["Ge", 0.4981, 0.2607, 0.0067], ["Ge", 0.4888, 0.7818, 0.996], ["Zr", 0.6322, 0.5367, 0.7998], ["O", 0.2425, 0.708, 0.5889], ["O", 0.9639, 0.5041, 0.9023], ["O", 0.3695, 0.8817, 0.9794], ["Zr", 0.7554, 0.0293, 0.7038], ["Zr", 0.3624, 0.3988, 0.7786], ["Zr", 0.9818, 0.674, 0.892], ["O", 0.6163, 0.644, 0.4604], ["O", 0.6641, 0.2018, 0.7065], ["Zr", 0.3757, 0.3165, 0.6728], ["O", 0.0269, 0.2395, 0.5689], ["O", 0.5369, 0.3363, 0.6473], ["O", 0.4987, 0.797, 0.5639], ["O", 0.8922, 0.9417, 0.6099], ["O", 0.8702, 0.3714, 0.4731], ["O", 0.0265, 0.5448, 0.501], ["O", 0.8594, 0.1481, 0.6573], ["Zr", 0.7153, 0.2904, 0.7623], ["Zr", 0.8552, 0.8578, 0.546], ["Zr", 0.2414, 0.1388, 0.7485], ["O", 0.9965, 0.1543, 0.8719], ["O", 0.1367, 0.7082, 0.8565], ["O", 0.5027, 0.5132, 0.9223], ["O", 0.7807, 0.0332, 0.5474], ["O", 0.4712, 0.8233, 0.7325], ["O", 0.4617, 0.0347, 0.9066], ["O", 0.2683, 0.445, 0.9435], ["O", 0.7791, 0.8697, 0.7938], ["O", 0.4421, 0.5991, 0.785], ["Zr", 0.7891, 0.8673, 0.8599], ["O", 0.8621, 0.8944, 0.981], ["O", 0.0315, 0.8238, 0.7643], ["O", 0.7639, 0.2663, 0.9062], ["O", 0.3434, 0.2132, 0.7977], ["O", 0.2524, 0.7875, 0.7895], ["O", 0.0274, 0.638, 0.6502], ["O", 0.1096, 0.0686, 0.7899], ["O", 0.6604, 0.2445, 0.4931], ["O", 0.3606, 0.4586, 0.8459], ["O", 0.2123, 0.719, 0.494], ["Zr", 0.9607, 0.1885, 0.8069], ["O", 0.8064, 0.7253, 0.899], ["O", 0.0197, 0.3135, 0.7604], ["O", 0.0877, 0.0523, 0.6025], ["O", 0.0304, 0.7321, 0.9498], ["Zr", 0.8999, 0.1144, 0.5924], ["O", 0.1873, 0.5111, 0.7929], ["O", 0.2769, 0.2236, 0.8917], ["O", 0.5087, 0.2399, 0.8678], ["O", 0.617, 0.998, 0.7467], ["Zr", 0.4427, 0.6427, 0.717], ["O", 0.6195, 0.7775, 0.8486], ["O", 0.8792, 0.8633, 0.4751], ["O", 0.2588, 0.2161, 0.6295], ["Zr", 0.4058, 0.3797, 0.9037], ["O", 0.7706, 0.4697, 0.6366], ["O", 0.9681, 0.5733, 0.7364], ["O", 0.7875, 0.7499, 0.6025], ["O", 0.3677, 0.9526, 0.6386], ["Zr", 0.923, 0.7991, 0.6477], ["O", 0.0269, 0.3681, 0.6561], ["O", 0.1271, 0.5061, 0.5836], ["O", 0.3981, 0.1437, 0.7032], ["O", 0.9691, 0.3568, 0.8374], ["Zr", 0.0072, 0.4905, 0.794], ["Zr", 0.6425, 0.6167, 0.9131], ["Zr", 0.1401, 0.3418, 0.6062], ["Zr", 0.2041, 0.611, 0.6361], ["O", 0.2717, 0.9662, 0.7214], ["O", 0.5122, 0.2601, 0.9494], ["O", 0.5396, 0.6517, 0.6654], ["Zr", 0.6805, 0.6258, 0.6277], ["O", 0.2717, 0.6779, 0.6972], ["O", 0.383, 0.3701, 0.0118], ["Zr", 0.8624, 0.731, 0.7564], ["O", 0.3824, 0.7404, 0.8722], ["O", 0.8567, 0.8767, 0.7036], ["O", 0.4209, 0.461, 0.7177], ["O", 0.4691, 0.9553, 0.8242], ["O", 0.9981, 0.0004, 0.5207], ["O", 0.6844, 0.9915, 0.8828], ["O", 0.783, 0.2046, 0.8116], ["O", 0.9715, 0.8754, 0.8604], ["Zr", 0.2941, 0.641, 0.8308], ["Zr", 0.3887, 0.1128, 0.8525], ["O", 0.5562, 0.3721, 0.7817], ["O", 0.8799, 0.3778, 0.9813], ["Zr", 0.4309, 0.9571, 0.5724], ["Zr", 0.9246, 0.328, 0.902], ["Zr", 0.9746, 0.2345, 0.7028], ["O", 0.1896, 0.0329, 0.9617], ["O", 0.9177, 0.6438, 0.814], ["Zr", 0.1185, 0.6516, 0.5406], ["O", 0.2206, 0.9997, 0.8638], ["O", 0.9968, 0.7629, 0.5616], ["Zr", 0.1447, 0.1068, 0.5374], ["O", 0.2408, 0.2548, 0.5159], ["O", 0.397, 0.8544, 0.4695], ["O", 0.7775, 0.4536, 0.7782], ["O", 0.6202, 0.5655, 0.5726], ["O", 0.5318, 0.016, 0.5099], ["O", 0.2764, 0.4453, 0.6422], ["O", 0.6739, 0.5286, 0.8593], ["Zr", 0.9115, 0.5118, 0.6781], ["O", 0.2757, 0.9966, 0.5486], ["O", 0.7487, 0.2305, 0.5905], ["O", 0.1206, 0.132, 0.6957], ["Zr", 0.145, 0.1197, 0.908], ["Zr", 0.6286, 0.1522, 0.9121], ["Zr", 0.4752, 0.9812, 0.6942], ["O", 0.2605, 0.313, 0.7305], ["Zr", 0.5873, 0.8551, 0.7843], ["Zr", 0.1215, 0.883, 0.8256], ["O", 0.8278, 0.3562, 0.7041], ["Zr", 0.1792, 0.8162, 0.7266], ["O", 0.8138, 0.6656, 0.6831], ["O", 0.5569, 0.77, 0.9419], ["O", 0.6256, 0.982, 0.6621], ["Zr", 0.4965, 0.8687, 0.8863], ["O", 0.517, 0.1059, 0.587], ["O", 0.8799, 0.1282, 0.7433], ["O", 0.6886, 0.0708, 0.9681], ["Zr", 0.5573, 0.6654, 0.5276], ["O", 0.1226, 0.1126, 0.4685], ["O", 0.0392, 0.2421, 0.9474], ["O", 0.7209, 0.761, 0.5142], ["O", 0.7262, 0.5462, 0.9622], ["Zr", 0.2003, 0.0279, 0.6488], ["O", 0.4515, 0.5347, 0.5007], ["O", 0.1014, 0.869, 0.6683], ["Zr", 0.706, 0.2976, 0.6504], ["O", 0.6697, 0.6875, 0.7625], ["Zr", 0.6408, 0.1414, 0.5441]]}, "structure_after_r2scan": {"lattice_angstrom": [[11.229, 0.0, 0.0], [0.0, 11.229, 0.0], [0.0, 0.0, 30.874]], "sites_fractional": [["Ge", 0.9851, 0.9828, 0.46], ["Ge", 0.2205, 0.2311, 0.4581], ["Ge", 0.9731, 0.4759, 0.4531], ["Ge", 0.271, 0.7722, 0.4474], ["Ge", 0.4863, 0.9737, 0.4555], ["Ge", 0.7566, 0.2787, 0.4497], ["Ge", 0.507, 0.5257, 0.4463], ["Ge", 0.7489, 0.7548, 0.4539], ["Ge", 0.3708, 0.1235, 0.4139], ["Ge", 0.3648, 0.6253, 0.4019], ["Ge", 0.8671, 0.1187, 0.4132], ["Ge", 0.8699, 0.6224, 0.4094], ["Si", 0.1213, 0.3737, 0.4106], ["Si", 0.1225, 0.8842, 0.4099], ["Si", 0.6234, 0.3842, 0.405], ["Si", 0.6299, 0.8801, 0.4083], ["Si", 0.2477, 0.0026, 0.3648], ["Si", 0.2422, 0.493, 0.3629], ["Si", 0.7493, 0.0011, 0.3639], ["Si", 0.7487, 0.5032, 0.3622], ["Ge", 0.9981, 0.2451, 0.3659], ["Ge", 0.0026, 0.7504, 0.3655], ["Ge", 0.4983, 0.2485, 0.3654], ["Ge", 0.5038, 0.754, 0.363], ["Ge", 0.1264, 0.1236, 0.3182], ["Ge", 0.3736, 0.3764, 0.3182], ["Ge", 0.1264, 0.6236, 0.3182], ["Ge", 0.3736, 0.8764, 0.3182], ["Ge", 0.6264, 0.1236, 0.3182], ["Ge", 0.8736, 0.3764, 0.3182], ["Ge", 0.6264, 0.6236, 0.3182], ["Ge", 0.8736, 0.8764, 0.3182], ["Ge", 0.0014, 0.9986, 0.2718], ["Ge", 0.2486, 0.2514, 0.2718], ["Ge", 0.0014, 0.4986, 0.2718], ["Ge", 0.2486, 0.7514, 0.2718], ["Ge", 0.5014, 0.9986, 0.2718], ["Ge", 0.7486, 0.2514, 0.2718], ["Ge", 0.5014, 0.4986, 0.2718], ["Ge", 0.7486, 0.7514, 0.2718], ["Ge", 0.3736, 0.1236, 0.2263], ["Ge", 0.3736, 0.6236, 0.2263], ["Ge", 0.8736, 0.1236, 0.2263], ["Ge", 0.8736, 0.6236, 0.2263], ["Si", 0.1264, 0.3764, 0.2263], ["Si", 0.1264, 0.8764, 0.2263], ["Si", 0.6264, 0.3764, 0.2263], ["Si", 0.6264, 0.8764, 0.2263], ["Si", 0.2486, 0.9986, 0.1819], ["Si", 0.2486, 0.4986, 0.1819], ["Si", 0.7486, 0.9986, 0.1819], ["Si", 0.7486, 0.4986, 0.1819], ["Ge", 0.0014, 0.2514, 0.1819], ["Ge", 0.0014, 0.7514, 0.1819], ["Ge", 0.5014, 0.2514, 0.1819], ["Ge", 0.5014, 0.7514, 0.1819], ["Ge", 0.1264, 0.1236, 0.1364], ["Ge", 0.3736, 0.3764, 0.1364], ["Ge", 0.1264, 0.6236, 0.1364], ["Ge", 0.3736, 0.8764, 0.1364], ["Ge", 0.6264, 0.1236, 0.1364], ["Ge", 0.8736, 0.3764, 0.1364], ["Ge", 0.6264, 0.6236, 0.1364], ["Ge", 0.8736, 0.8764, 0.1364], ["Ge", 0.0052, 0.9987, 0.0901], ["Ge", 0.2501, 0.2472, 0.0889], ["Ge", 0.0033, 0.5021, 0.0896], ["Ge", 0.2508, 0.745, 0.0877], ["Ge", 0.5028, 0.9965, 0.0906], ["Ge", 0.7547, 0.2466, 0.0911], ["Ge", 0.5029, 0.5018, 0.0872], ["Ge", 0.7483, 0.747, 0.0896], ["Ge", 0.3728, 0.1106, 0.0438], ["Ge", 0.3732, 0.622, 0.0363], ["Ge", 0.8766, 0.1197, 0.0442], ["Ge", 0.8756, 0.6242, 0.043], ["Si", 0.1309, 0.381, 0.0442], ["Si", 0.1263, 0.8738, 0.0447], ["Si", 0.641, 0.3749, 0.0463], ["Si", 0.6296, 0.8779, 0.0452], ["Si", 0.2662, 0.9692, 1.0], ["Si", 0.2809, 0.4559, 0.9967], ["Si", 0.7622, 0.9863, 0.0013], ["Si", 0.7814, 0.472, 0.0015], ["Ge", 0.9895, 0.2696, 0.003], ["Ge", 0.9729, 0.7823, 0.9991], ["Ge", 0.4975, 0.2581, 0.0075], ["Ge", 0.4866, 0.7803, 0.9971], ["Zr", 0.6241, 0.5287, 0.7997], ["O", 0.2388, 0.701, 0.5894], ["O", 0.961, 0.4989, 0.9017], ["O", 0.3667, 0.8785, 0.9802], ["Zr", 0.7509, 0.0205, 0.7035], ["Zr", 0.3533, 0.3913, 0.7789], ["Zr", 0.9768, 0.6691, 0.8917], ["O", 0.6144, 0.6414, 0.4595], ["O", 0.6583, 0.1928, 0.706], ["Zr", 0.3683, 0.3097, 0.6728], ["O", 0.0222, 0.2321, 0.5688], ["O", 0.5306, 0.3297, 0.6484], ["O", 0.4994, 0.7935, 0.5652], ["O", 0.8863, 0.9349, 0.6093], ["O", 0.8714, 0.3664, 0.4732], ["O", 0.0238, 0.5432, 0.5001], ["O", 0.8532, 0.139, 0.6572], ["Zr", 0.7058, 0.2817, 0.762], ["Zr", 0.8525, 0.8523, 0.5448], ["Zr", 0.2348, 0.1309, 0.748], ["O", 0.9923, 0.1506, 0.8717], ["O", 0.1318, 0.7027, 0.8564], ["O", 0.498, 0.5075, 0.9227], ["O", 0.7768, 0.0279, 0.5462], ["O", 0.4659, 0.8159, 0.7328], ["O", 0.4558, 0.0283, 0.9067], ["O", 0.2675, 0.4373, 0.9453], ["O", 0.773, 0.8607, 0.7937], ["O", 0.4357, 0.5922, 0.7849], ["Zr", 0.7831, 0.8622, 0.8597], ["O", 0.8605, 0.8919, 0.9816], ["O", 0.0243, 0.814, 0.7637], ["O", 0.7592, 0.2611, 0.9067], ["O", 0.3341, 0.2054, 0.7981], ["O", 0.2454, 0.7809, 0.7889], ["O", 0.0216, 0.6291, 0.6503], ["O", 0.1033, 0.0579, 0.7895], ["O", 0.66, 0.2422, 0.4927], ["O", 0.3538, 0.4525, 0.8464], ["O", 0.21, 0.7193, 0.4952], ["Zr", 0.9528, 0.18, 0.8066], ["O", 0.8013, 0.7194, 0.8983], ["O", 0.0146, 0.3022, 0.7605], ["O", 0.0804, 0.046, 0.6022], ["O", 0.0255, 0.7305, 0.9489], ["Zr", 0.8945, 0.1067, 0.5917], ["O", 0.1807, 0.5016, 0.7928], ["O", 0.2717, 0.2174, 0.892], ["O", 0.5035, 0.233, 0.8679], ["O", 0.6124, 0.99, 0.7466], ["Zr", 0.4355, 0.6352, 0.7167], ["O", 0.6129, 0.7723, 0.8492], ["O", 0.8783, 0.8572, 0.4749], ["O", 0.2522, 0.2089, 0.6296], ["Zr", 0.4011, 0.3734, 0.9041], ["O", 0.7608, 0.4626, 0.6366], ["O", 0.9578, 0.5625, 0.7363], ["O", 0.783, 0.7422, 0.6021], ["O", 0.3635, 0.9487, 0.6386], ["Zr", 0.9179, 0.7904, 0.6463], ["O", 0.0204, 0.3602, 0.6558], ["O", 0.1207, 0.5005, 0.5832], ["O", 0.3919, 0.1369, 0.7035], ["O", 0.9588, 0.349, 0.837], ["Zr", 0.9995, 0.482, 0.794], ["Zr", 0.6372, 0.6111, 0.9129], ["Zr", 0.1337, 0.3359, 0.6055], ["Zr", 0.1985, 0.6033, 0.6359], ["O", 0.266, 0.959, 0.7213], ["O", 0.5067, 0.255, 0.9498], ["O", 0.5332, 0.6423, 0.6656], ["Zr", 0.6726, 0.6196, 0.6263], ["O", 0.2654, 0.6725, 0.6967], ["O", 0.3844, 0.3687, 0.0139], ["Zr", 0.8558, 0.7232, 0.7556], ["O", 0.3757, 0.7341, 0.8719], ["O", 0.8512, 0.8677, 0.703], ["O", 0.4116, 0.4545, 0.7179], ["O", 0.4642, 0.95, 0.8244], ["O", 0.9949, 0.9941, 0.5203], ["O", 0.68, 0.9882, 0.8822], ["O", 0.7755, 0.1957, 0.811], ["O", 0.9651, 0.8705, 0.8593], ["Zr", 0.2875, 0.6347, 0.8306], ["Zr", 0.3828, 0.1066, 0.8527], ["O", 0.547, 0.3642, 0.7816], ["O", 0.8783, 0.3754, 0.9814], ["Zr", 0.4292, 0.9531, 0.5725], ["Zr", 0.9199, 0.3231, 0.9022], ["Zr", 0.9676, 0.2263, 0.7025], ["O", 0.1885, 0.0295, 0.9619], ["O", 0.9134, 0.6348, 0.8138], ["Zr", 0.1146, 0.6474, 0.5403], ["O", 0.2156, 0.9936, 0.8637], ["O", 0.9924, 0.7567, 0.5629], ["Zr", 0.1403, 0.1014, 0.5369], ["O", 0.235, 0.2491, 0.5158], ["O", 0.3995, 0.8457, 0.4701], ["O", 0.7682, 0.444, 0.7781], ["O", 0.615, 0.5629, 0.571], ["O", 0.5273, 0.0127, 0.5097], ["O", 0.2704, 0.4375, 0.6415], ["O", 0.6669, 0.5227, 0.859], ["Zr", 0.9029, 0.5039, 0.6775], ["O", 0.2717, 0.9936, 0.5505], ["O", 0.7439, 0.2234, 0.5905], ["O", 0.1142, 0.1238, 0.6953], ["Zr", 0.1399, 0.1134, 0.9082], ["Zr", 0.6244, 0.1464, 0.9123], ["Zr", 0.4698, 0.9742, 0.6944], ["O", 0.2537, 0.3052, 0.7304], ["Zr", 0.5807, 0.8486, 0.7844], ["Zr", 0.1158, 0.8781, 0.8248], ["O", 0.821, 0.3475, 0.7037], ["Zr", 0.1715, 0.8101, 0.7257], ["O", 0.8077, 0.6583, 0.6823], ["O", 0.5511, 0.7643, 0.9422], ["O", 0.62, 0.9729, 0.6623], ["Zr", 0.4893, 0.862, 0.8867], ["O", 0.5161, 0.1005, 0.5871], ["O", 0.8743, 0.1185, 0.7431], ["O", 0.6853, 0.0653, 0.9679], ["Zr", 0.5532, 0.6646, 0.526], ["O", 0.1193, 0.1067, 0.4684], ["O", 0.0345, 0.2365, 0.9476], ["O", 0.7185, 0.7564, 0.5133], ["O", 0.7242, 0.5407, 0.9611], ["Zr", 0.1949, 0.0221, 0.6475], ["O", 0.4498, 0.5323, 0.4997], ["O", 0.0958, 0.8623, 0.6676], ["Zr", 0.6994, 0.2895, 0.65], ["O", 0.664, 0.6798, 0.7629], ["Zr", 0.6373, 0.1371, 0.5429]]}, "definitions": "The barrier for holes is the channel's valence edge less the insulator's, and that for electrons is the insulator's conduction edge less the channel's. By our own rule, the glass's valence edge passes over one filled level for every 20 anions, which in oxides usually puts it 0.2 to 0.7 eV under the highest, and with nitrogen can put it further. Its conduction edge passes over up to as many empty levels that are spread over fewer than ten atoms.", "run_times": ["r²SCAN and HSE06 on the channel's crystal in our DFT code (8 atoms): 227 s on 16 vCPUs (AMD EPYC).", "melt, quench and vibrations of the glass with PET-MAD, 6 runs (99 atoms): 888 to 1,535 s each on 4 vCPUs (AMD EPYC, Intel Xeon).", "r²SCAN relaxation of the glass in our DFT code, 6 runs (99 atoms): 70 to 394 s each on 16 vCPUs (AMD EPYC, Intel Xeon).", "levels of the glass in our DFT code, once with HSE06 and twice with dielectric-dependent PBE0, 6 runs (99 atoms): 195 to 486 s each on 16 vCPUs (AMD EPYC, Intel Xeon).", "melt and quench of the insulator on the channel with PET-MAD, 10 runs (221 atoms): 616 to 1,174 s each on 16 vCPUs (AMD EPYC, Intel Xeon).", "r²SCAN relaxation of the stack in our DFT code, 10 runs (221 atoms): 166 to 935 s each on 16 vCPUs (AMD EPYC, Intel Xeon)."]}